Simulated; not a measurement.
{"formula": "Sn2Nb2O7", "space_group": "C2/m", "property": "surface energy and band edges", "of": {"face": "(0 1 0)", "termination": "Sn, with 2 O at 0.34 Å beneath it as cut"}, "method": {"name": "r²SCAN on a slab, with HSE06 for the band edges that are marked so", "program": "dft", "known_error": "In our tests on ten faces, ionisation energies were on average 0.4 eV off in HSE06 and 0.8 in r²SCAN, and up to 1.1 and 1.7 too low (MgO), and seven faces' affinities 0.3 and 0.4 eV off on average, and up to 0.9 and 1.2; the surface energy is untested."}, "notes": ["The cut breaks 9.2 Nb–O (2.53 Å) bonds per nm², besides 9.2 Sn–O (2.88 Å) contacts, for the two new faces together.", "The slab is bare and stoichiometric. A learned potential (PET-OMat) chose its cut and starting positions, from which r²SCAN relaxed it, with its middle held. A reconstruction may have been missed.", "The values leave out spin–orbit coupling.", "The remaining notes are on the crystal's structure and ground state.", "The gap in r²SCAN is typically 20 to 30% too narrow, by our tests."], "values": {"surface_energy_J_per_m2": 0.17, "ionisation_energy_eV": 5.3, "electron_affinity_eV": 3.38, "ionisation_energy_hse06_eV": 5.57, "electron_affinity_hse06_eV": 3.04, "gap_at_face_eV": 1.92, "tensile_surface_stress_averaged_over_directions_N_per_m": 0.8, "outer_atoms_move_out_from_slab_middle_A": {"Sn": -0.01}}, "structure": {"cell": {"a": 8.043, "b": 7.209, "c": 5.433, "beta": 93.94}, "sites": [["Sn", "4g", 0, 0.2641, 0], ["Nb", "4i", 0.2417, 0, 0.5007], ["O", "2c", 0, 0, 0.5], ["O", "4i", 0.3871, 0, 0.7972], ["O", "8j", 0.1977, 0.3111, 0.7021]], "relaxed_in": "r²SCAN", "starting_structure": "a calculated one from the Alexandria database", "slab": {"atoms": 55, "thickness_A": 18.0, "surface_cell": {"a": 5.43, "b": 8.04, "gamma": 86.1}}}, "ground_state": {"method": "r²SCAN", "program": "dft", "energy_above_hull_meV_per_atom": 100, "magnetic_order": "none"}, "run_times": {"this_property": ["The learned potential PET-OMat, first guess at the structure, which DFT may not use (11 atoms): 11 s on 4 vCPUs (AMD EPYC).", "The learned potential PET-OMat, screening and relaxations of candidate slabs, 3 runs (at most 128 atoms): from 87 s (1 face) to 6.3 min (12 faces) on 16 vCPUs, summing to 10 min.", "r²SCAN relaxation in a fixed cell, 6 runs (cell with vacuum): from 14 s (33 atoms, 6 k-points, 7 steps) to 32 s (55 atoms, 9 k-points, 8 steps) on 16 vCPUs (AMD EPYC), summing to 2.1 min.", "r²SCAN single point, 8 runs: from 6 s (11 atoms, 84 k-points) to 28 s (33 atoms, 12 k-points, cell with vacuum) on 4 vCPUs (AMD EPYC), summing to 2.0 min.", "r²SCAN single point, 4 runs (cell with vacuum): from 12 s (33 atoms, 12 k-points) to 24 s (55 atoms, 12 k-points) on 16 vCPUs (AMD EPYC), summing to 68 s.", "r²SCAN single point with band energies, 3 runs (cell with vacuum): from 30 s (33 atoms, 16 k-points, bands at 38 k-points) to 50 s (55 atoms, 12 k-points, bands at 29 k-points) on 16 vCPUs (AMD EPYC), summing to 2.0 min.", "r²SCAN single point with band energies, 2 runs (11 atoms, bands at 1 k-point): 5 s (45 k-points) and 7 s (75 k-points) on 4 vCPUs (AMD EPYC).", "HSE06 single point with band energies (11 atoms, 75 k-points, bands at 6 k-points): 18 s on 16 vCPUs (AMD EPYC).", "HSE06 single point, 3 runs (cell with vacuum): from 27 s to 43 s (both of those: 33 atoms, 6 k-points) on 16 vCPUs (AMD EPYC), summing to 97 s.", "Together these used 4.8 vCPU-hours.", "These runs were for 3 cuts of its faces together."]}}